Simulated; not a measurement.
{"material": "CaSi2", "space_group": "P-3m1 (164)", "method": "Plane-wave PAW DFT in our DFT code, on a perfect, fully ordered crystal, which may really be disordered, or stable only at another pressure or temperature. The main method, r²SCAN, relaxed it at 0 K within its space group, and searched its primitive cell for a lower electronic or magnetic state. Its Fermi surface is in r²SCAN, PBEsol, LAK (the meta-GGA of Lebeda, Aschebrock and Kümmel) and HSE06, all from that structure and any moments, with no further search. Spin–orbit coupling is left out unless it's named. The interpolated bands were cut into sheets at a row of energies, for a thermal mean at 295 K, and Chambers's formula was summed over the electrons' semiclassical orbits on them, without magnetic breakdown. Except in any section on phonons, the scattering isn't calculated. Every state is assumed to have either the same mean free path λ or the same relaxation time, whose size then cancels from the weak-field Hall coefficient.", "definitions": "The Hall tensor R is that of E = (R B) × J, and is negative for electrons. Its mean is a third of its trace. The Hall density is 1/|eR|, from that mean, and counts the carriers only for a single round pocket. ρλ is the resistivity times an equal path, and its mean is that of the mean conductivity. The Hall mobility is the size of the mean R over the mean resistivity, so in an anisotropic metal it mixes directions. It's left out where the anisotropy is extreme, or puts it above the mobility for every choice of axes. The ballistic conductance is per area of the named plane. x lies along a, y in the plane of a and b, and z at right angles to both.", "tests": "Our tests, as shares of a Hall tensor's largest component (or of 0.5e-10 m³/C, if that is more), for assumed scattering: in the main method, finer meshes and sheets moved about 4,000 metals' tensors at 0 K by a median 0.3%, about one in 100 by over 10%, and the worst by 56%. Our own sum over the triangles stands in for the orbits where the usual sheets failed, where ρλ differs over tenfold between directions, or where the tensors at 0 and 295 K lie very far apart. In PBEsol, VASP with BoltzTraP2 repeated 131 cells of up to 8 atoms within a median 2.5% for equal paths and 5% for equal times, though a tenth were over about 20% off, and the worst 73%. The finer settings moved the mean transverse magnetoresistance at 100 T nm by a median 0.3% of itself and up to 20%, where it's over 0.001%. HSE06's k-mesh is twice as coarse as the others', and neither it nor the phonons' meshes were tested.", "lab_check": "Our Hall coefficients missed their lab check, which was fixed beforehand for equal paths. In 15 nonmagnetic compounds at room temperature, two of them silicides and none an aluminide, the main method's differed from the measured ones by a median 59%, with one sign wrong, and 5 of 14 elements' signs were wrong too. For equal times the compounds' differed by 57%, with no sign wrong. With the phonons' own scattering they differed by 39%, with no sign wrong, in the 14 that gave a value. Most of the measurements are of films or were read off figures, and three doubtful ones were left out. Other studies of three of our worst misses, which we looked for only afterwards, differ from those used by up to tenfold and lie nearer to ours, so these figures may overstate our errors up to twofold.", "series": ["The Ca–Si system: Hall coefficients"], "doubts": ["Some of these results are doubtful; see the notes after them."], "with_the_phonons'_scattering": {"method": "The linearised Boltzmann equation was solved at 295 K, at each functional's own 0 K lattice and without spin–orbit coupling, with harmonic phonons and their couplings from density-functional perturbation theory. It leaves out thermal expansion, anharmonicity, defects and all other scattering. The mean free path is ρλ over the resistivity, averaged over three axes.", "by_method": {"r²SCAN": {"Hall_coefficient_1e-10_m3_C": {"field along a": 7.15, "field along c": -5.46, "mean": 2.95}, "resistivity_uohm_cm": {"along a": 20.1, "along c": 32.6, "mean": 23.1}, "mean_free_path_nm": 17.1, "Hall_mobility_cm2_V_s": 13.0, "cell_lengths_A": [3.883, 3.883, 4.919]}, "PBEsol": {"Hall_coefficient_1e-10_m3_C": {"field along a": 1.49, "field along c": -4.62, "mean": -0.548}, "resistivity_uohm_cm": {"along a": 17.7, "along c": 33.3, "mean": 21.0}, "mean_free_path_nm": 13.8, "Hall_mobility_cm2_V_s": 2.6, "cell_lengths_A": [3.874, 3.874, 4.796]}, "RPBE": {"Hall_coefficient_1e-10_m3_C": {"field along a": 7.16, "field along c": -4.53, "mean": 3.26}, "resistivity_uohm_cm": {"along a": 23.6, "along c": 35.9, "mean": 26.6}, "mean_free_path_nm": 14.5, "Hall_mobility_cm2_V_s": 12.0, "cell_lengths_A": [3.918, 3.918, 5.015]}}, "the_resistivity's_lab_check": "This method missed its lab check. At room temperature the main method differed from the measured phonon-limited resistivities of 10 compounds by a factor of 1.6 on average (7 too low). Studies of one compound can differ by 70%. It differed from 16 less certain values, most of which include defects' resistance, by a factor of 1.9 on average (15 too low).", "notes_on_the_results": {"doubts": ["With the phonons' scattering, the methods disagree on the mean Hall coefficient's sign."]}}, "Hall_coefficient_at_295_K_for_assumed_scattering_1e-10_m3_C": {"r²SCAN": {"equal_mean_free_paths": {"field along a": -4.82, "field along c": -14.1, "mean": -7.91}, "equal_relaxation_times": {"field along a": 0.063, "field along c": -9.89, "mean": -3.25}}, "PBEsol": {"equal_mean_free_paths": {"field along a": -3.42, "field along c": -10.5, "mean": -5.79}, "equal_relaxation_times": {"field along a": -0.884, "field along c": -7.59, "mean": -3.12}}, "LAK": {"equal_mean_free_paths": {"field along a": -6.94, "field along c": -17.5, "mean": -10.5}, "equal_relaxation_times": {"field along a": 1.43, "field along c": -11.4, "mean": -2.85}}, "HSE06": {"equal_mean_free_paths": {"field along a": -5.67, "field along c": -16.3, "mean": -9.21}, "equal_relaxation_times": {"field along a": 2.25, "field along c": -9.55, "mean": -1.69}}}, "its_mean_for_equal_paths": {"sign": "All 4 methods with a value have it negative, though they share that assumption.", "range_across_methods_1e-10_m3_C": 4.71, "as_percent_of_their_mean_size": 56.0}, "by_band_in_r²SCAN_for_equal_paths": {"about": "The bands near the Fermi level, upwards in energy, but for those with next to no part. Two that a screw axis sticks together on a face of the zone count as one.", "bands": [{"percent_of_the_conductivity": 38.0, "part_of_the_mean_Hall_coefficient_1e-10_m3_C": 7.87}, {"percent_of_the_conductivity": 62.0, "part_of_the_mean_Hall_coefficient_1e-10_m3_C": -15.8}]}, "magnetoresistance": {"about": "The rise of the resistivity in a field, in % and to no finer than 0.001, for equal paths. It depends only on the field times the path. A mean is over fields and currents along x, y and z. These values have no lab check.", "transverse_mean": {"r²SCAN": {"100 T nm": 0.74, "1000 T nm": 40.0}, "PBEsol": {"100 T nm": 0.73, "1000 T nm": 36.0}, "LAK": {"100 T nm": 0.77, "1000 T nm": 44.0}, "HSE06": {"100 T nm": 0.77, "1000 T nm": 42.0}}, "longitudinal_mean": {"r²SCAN": {"100 T nm": 0.21, "1000 T nm": 8.4}, "PBEsol": {"100 T nm": 0.23, "1000 T nm": 8.8}, "LAK": {"100 T nm": 0.21, "1000 T nm": 8.2}, "HSE06": {"100 T nm": 0.21, "1000 T nm": 8.0}}, "in_r²SCAN_at_100_T_nm": {"field along x": {"current along x": 0.19, "current along y": 0.66, "current along z": 0.59}, "field along y": {"current along x": 0.65, "current along y": 0.19, "current along z": 0.59}, "field along z": {"current along x": 0.96, "current along y": 0.96, "current along z": 0.25}}}, "Fermi_surface": {"r²SCAN": {"rho_lambda_1e-16_ohm_m2": {"along a": 33.0, "along c": 60.4, "mean": 38.9}, "mean_speed_1e5_m_s": 7.06, "ballistic_conductance_1e15_S_m2": {"(0001)": 0.144, "(10-10)": 0.21, "(11-20)": 0.209, "(10-11)": 0.196}}, "PBEsol": {"rho_lambda_1e-16_ohm_m2": {"along a": 27.5, "along c": 49.5, "mean": 32.3}, "mean_speed_1e5_m_s": 6.98, "ballistic_conductance_1e15_S_m2": {"(0001)": 0.173, "(10-10)": 0.251, "(11-20)": 0.25, "(10-11)": 0.238}}, "LAK": {"rho_lambda_1e-16_ohm_m2": {"along a": 39.1, "along c": 69.6, "mean": 45.8}, "mean_speed_1e5_m_s": 6.86, "ballistic_conductance_1e15_S_m2": {"(0001)": 0.125, "(10-10)": 0.179, "(11-20)": 0.177, "(10-11)": 0.166}}, "HSE06": {"rho_lambda_1e-16_ohm_m2": {"along a": 35.9, "along c": 64.9, "mean": 42.2}, "mean_speed_1e5_m_s": 7.59, "ballistic_conductance_1e15_S_m2": {"(0001)": 0.132, "(10-10)": 0.193, "(11-20)": 0.192, "(10-11)": 0.181}}}, "at_0_K": {"Hall_coefficient_1e-10_m3_C": {"r²SCAN": {"equal_mean_free_paths": {"field along a": -4.86, "field along c": -14.2, "mean": -7.96}, "equal_relaxation_times": {"field along a": 0.06, "field along c": -9.97, "mean": -3.28}}, "LAK": {"equal_mean_free_paths": {"field along a": -7.01, "field along c": -17.6, "mean": -10.5}, "equal_relaxation_times": {"field along a": 1.43, "field along c": -11.5, "mean": -2.89}}, "HSE06": {"equal_mean_free_paths": {"field along a": -5.71, "field along c": -16.4, "mean": -9.26}, "equal_relaxation_times": {"field along a": 2.25, "field along c": -9.63, "mean": -1.71}}}, "largest_change_of_a_component_with_finer_meshes_and_sheets_in_r²SCAN": {"equal_mean_free_paths": {"1e-10_m3_C": 0.02, "percent_of_the_largest_component": 0.1}, "equal_relaxation_times": {"1e-10_m3_C": 0.017, "percent_of_the_largest_component": 0.2}}}, "copper_calculated_likewise": {"Hall_coefficient_at_295_K_1e-10_m3_C": {"with_the_phonons'_scattering": {"r²SCAN": -0.399, "PBEsol": -0.389, "RPBE": -0.477}, "equal_mean_free_paths": {"r²SCAN": -0.357, "PBEsol": -0.358, "LAK": -0.35, "HSE06": -0.375}, "equal_relaxation_times": {"r²SCAN": -0.452, "PBEsol": -0.453, "LAK": -0.444, "HSE06": -0.472}}, "transverse_magnetoresistance_at_100_T_nm_percent": {"r²SCAN": 0.027, "PBEsol": 0.027, "LAK": 0.027, "HSE06": 0.028}}, "structure_in_r²SCAN": {"conventional_cell": {"lengths_A": [3.883, 3.883, 4.919], "angles_deg": [90.0, 90.0, 120.0]}, "primitive_vectors_A": [[3.883, 0.0, 0.0], [-1.9415, 3.3627, 0.0], [0.0, 0.0, 4.919]], "fractional_sites": [["Ca", 0.0, 0.0, 0.0], ["Si", 0.3333, 0.6667, 0.4149], ["Si", 0.6667, 0.3333, 0.5851]]}, "notes_on_the_results": {"doubts": ["The mean Hall coefficient's sign depends on the scattering: r²SCAN's for equal paths is the opposite of that for the phonons' own scattering in r²SCAN and RPBE, and so may be wrong."]}, "run_times": ["r²SCAN relaxation of the crystal, with a search for lower electronic states, in our DFT code (3 atoms): 37 s on 32 vCPUs (AMD EPYC).", "r²SCAN Fermi sheets at 295 K, with their orbits in a magnetic field, in our DFT code (3 atoms): 14 s on 16 vCPUs (AMD EPYC).", "r²SCAN Fermi sheets at 0 K, with their orbits in a magnetic field, in our DFT code, 2 runs (3 atoms): 15 to 26 s each on 16 vCPUs (Intel Xeon).", "PBEsol Fermi sheets at 295 K, with their orbits in a magnetic field, in our DFT code (3 atoms): 32 s on 16 vCPUs (Intel Xeon).", "LAK Fermi sheets at 295 K, with their orbits in a magnetic field, in our DFT code (3 atoms): 33 s on 16 vCPUs (Intel Xeon).", "LAK Fermi sheets at 0 K, with their orbits in a magnetic field, in our DFT code (3 atoms): 19 s on 16 vCPUs (Intel Xeon).", "HSE06 Fermi sheets at 295 K, with their orbits in a magnetic field, in our DFT code (3 atoms): 22 s on 16 vCPUs (AMD EPYC).", "HSE06 Fermi sheets at 0 K, with their orbits in a magnetic field, in our DFT code (3 atoms): 10 s on 16 vCPUs (AMD EPYC).", "r²SCAN phonons and their Hall coefficient, in our DFT code (3 atoms): 378 s on 32 vCPUs (AMD EPYC).", "PBEsol relaxation of the crystal, with a search for lower electronic states, in our DFT code (3 atoms): 22 s on 32 vCPUs (AMD EPYC).", "PBEsol phonons and their Hall coefficient, in our DFT code (3 atoms): 446 s on 32 vCPUs (AMD EPYC 9755).", "RPBE relaxation of the crystal, with a search for lower electronic states, in our DFT code (3 atoms): 48 s on 32 vCPUs (AMD EPYC 9755).", "RPBE phonons and their Hall coefficient, in our DFT code (3 atoms): 245 s on 32 vCPUs (AMD EPYC)."]}